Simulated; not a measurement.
{"fragment": "I", "formula": "I", "covered_by": "dmap*, 3 in the cell, or 1.9 a nm²", "abbreviations": {"dmap": "1-dimethylamino-2-propoxide, C5H12NO"}, "face": "NiSi(111)", "about": "Part of a network of reactions for the thermal atomic layer deposition of NiSi on itself. The slab was cut from the crystal at rev-vdW-DF2's lattice (a = 5.156, b = 3.364, c = 5.600 Å), and is 8.2 Å thick, with its lowest 57% of atoms held and Ni and Si outermost. In rev-vdW-DF2 it had the lowest surface energy, by only 1 to 3%, of 39 endings of 9 low-index faces that aren't polar, each in its smallest cell, at chemical potentials midway between those of the film's equilibria with its two neighbouring solids. In rev-vdW-DF2's tests of this slab with Cl, CO and an adatom, a finer k-mesh than the energies' moved an energy of adsorption by up to 0.01 eV (0.8%), a wider cell (where the site was the same) by 0.009 eV (0.7%), and more held layers by 0.03 eV (2.3%), where the percentages are of those energies' mean size.", "method": "Plane-wave PAW DFT in our DFT code. rev-vdW-DF2 made the structures and vibrations, from starts that learned potentials proposed, and r²SCAN+rVV10, optB88-vdW and RPBE are single points on those structures. optB88-vdW is close kin to rev-vdW-DF2, so their agreement shows little. RPBE has no dispersion, so it binds large fragments too weakly, to the slab and to each other. A star marks what is adsorbed. Energies are electronic, with no zero-point energy unless they say so. PET-MAD ran with D3 dispersion. The slab is Ni56Si64, with its lowest 68 atoms held, in a cell of 1.54 nm² by 27.5 Å, with a dipole correction. Its k-mesh is 2×2 shifted for structures and 3×3 shifted for energies, which are extrapolated from a Gaussian smearing of 0.2 eV. Each energy had a search for lower electronic states. rev-vdW-DF2's also tested for a magnet, and the other methods have spin only where it found one. In a bond or a structure the slab's atoms are marked (s) and the layer's (l), and z is from the slab's highest atom under the layer alone. Atoms count as bonded within 1.22 times the sum of their covalent radii plus 0.1 Å, and hollows of different stacking aren't told apart. Wavenumbers are with the slab held still, so by the reduced mass the stretch of a bond to one of its atoms is too low, by up to about half where that atom is much the lighter. The layer is held still too, so the stretch of a heavy atom's bond to one of its light atoms can be several times too low. The layer's copies are spectators, and whatever the equation names is added to them. Every structure has that same count, which stay whole on the slab but are arranged anew, and its energy is taken against the layer alone, as its own search arranged it, which needn't be the lowest way. What is added can squeeze the spectators into the rest of a small cell, which can cost more than on a wide face at this coverage. Only a metal atom that is added, bare or in a complex, may bond to spectators, and not if one of its ligands is their like. Any other bond to one counts as another species, and so as another step. Whether such a layer would form, or last at a process's temperature, isn't tested here.", "the_layer_alone_in_rev-vdW-DF2": {"copies_by_their_bonds": {"N to 1 Si; O to 1 Si": 3}}, "known_errors": ["Against 9 binding energies of H, O and small molecules on Ru, Rh and Ir, derived from measurements, the mean absolute error was 0.33 eV (29% of the mean size) in rev-vdW-DF2, 0.49 (43%) in r²SCAN+rVV10, 0.33 (29%) in optB88-vdW and 0.29 (25%) in RPBE. In rev-vdW-DF2, all of them were too strong. RPBE's error is mostly that of NH₃ and two alkanes, which it binds too weakly or not at all. In rev-vdW-DF2, 7 differences between them of over 0.2 eV (0.61 on average) were 25% off, and 100% had the right sign. So rev-vdW-DF2 missed our pass mark (0.2 eV and 25%, with differences under 50% off and 85% right in sign). Trends between faces are barely tested. No measured case had a halogen, a precursor or a large ligand, or was on Mo or a compound.", "That check is of clean faces. Among spectators only two values were checked, water's binding among O on Ru and CO's barrier to burning among O on Rh (with 0.44 of a layer, against the measured 0.5), and the mean absolute error was 0.18 eV (20% of the mean size) in rev-vdW-DF2, 0.33 (37%) in r²SCAN+rVV10, 0.18 (21%) in optB88-vdW and 0.27 (30%) in RPBE. These are too few for a pass.", "A lower arrangement may exist. A fragment that is no step's reactant has seldom had such a start.", "Of 161 random states and tops on covered faces, a search twice as long from another seed found one lower by over 0.1 eV for 29 (18%), by 1.12 eV at most, and only a higher one for 25. It found one for 1 of the 2 that had none.", "In 14 random cases with no spin in the narrower cells, VASP's r²SCAN+rVV10 gave the saddles' heights over their two ends within 0.008 eV of this program's on average (1.0% of their mean size), and 0.04 eV at worst."], "search": "The learned potential PET-MAD relaxed 64 starts, and then 32 changes to the lowest. Another learned potential relaxed the lowest again. DFT relaxed 4 of the proposed structures.", "reaction": "I(g) → I*", "its_energy_eV": {"covered": {"rev-vdW-DF2": -2.95, "r²SCAN+rVV10": -3.03, "optB88-vdW": -3.01, "RPBE": -2.94, "range": "0.09 eV, 3% of their mean size (0.08 eV without RPBE)", "signs": "agree"}, "clean": {"rev-vdW-DF2": -2.8, "r²SCAN+rVV10": -2.91, "optB88-vdW": -2.8, "RPBE": -2.33}}, "rise_from_the_clean_face_eV": {"rev-vdW-DF2": -0.15, "r²SCAN+rVV10": -0.12, "optB88-vdW": -0.21, "RPBE": -0.61, "range": "0.49 eV, 180% of their mean size (0.09 eV without RPBE)", "signs": "agree"}, "in_rev-vdW-DF2": {"bonded": "I to 1 Si", "bonded_on_the_clean_face": "I to 1 Si", "bonds_to_the_slab_Å": {"I1–Si(s)": [2.57]}, "bader_charge_e": -0.48, "work_function_eV": {"the_layer_alone": 2.56, "with_it": 3.31}, "to_the_nearest_spectators_Å": ["I1–H(l) 3.01", "I1–H(l) 3.20", "I1–H(l) 3.69"], "structure_Å": "I1 0.00 0.00 2.37; Si(s) 0.61 -0.38 -0.10; H(l) 2.67 0.69 3.58; H(l) -2.22 -1.91 3.66; H(l) 3.03 -2.01 2.98"}, "notes": ["Some of the clean face's values are from a cell of another width."], "run_times": ["a search for a fragment's layers with the learned potential PET-MAD (272 atoms): 9,160 s on 16 vCPUs (AMD EPYC).", "anneals by molecular dynamics, and relaxations with a learned potential, and not DFT (177 atoms): 153 s on one shared H100.", "relaxations with a learned potential, and not DFT, 2 runs (177 to 178 atoms): 1 to 2 s each on one shared H100.", "rev-vdW-DF2 relaxation of a slab in our DFT code, 9 runs (177 to 178 atoms): 172 to 1,177 s each on 16 vCPUs (AMD EPYC, Intel Xeon).", "rev-vdW-DF2 single point on a slab in our DFT code, with a search for lower electronic states, 4 runs (177 to 178 atoms): 72 to 1,631 s each on 16 vCPUs (AMD EPYC, Intel Xeon).", "a search for a fragment's poses with the learned potential PET-MAD (121 atoms): 129 s on 16 vCPUs (Intel Xeon).", "a search for a fragment's poses among spectators with the learned potential PET-MAD (178 atoms): 1,054 s on 16 vCPUs (Intel Xeon).", "r²SCAN+rVV10 single point on a slab in our DFT code, with a search for lower electronic states, 2 runs (177 to 178 atoms): 346 to 1,168 s each on 16 vCPUs (AMD EPYC, Intel Xeon).", "optB88-vdW single point on a slab in our DFT code, with a search for lower electronic states, 2 runs (177 to 178 atoms): 128 to 372 s each on 16 vCPUs (Intel Xeon).", "RPBE single point on a slab in our DFT code, with a search for lower electronic states, 2 runs (177 to 178 atoms): 92 to 108 s each on 16 vCPUs (AMD EPYC, Intel Xeon).", "rev-vdW-DF2 force constants of an adsorbate by finite differences in our DFT code (178 atoms): 398 s on 16 vCPUs (Intel Xeon)."]}